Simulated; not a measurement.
{"formula": "Ce2Co3Ge5", "space_group": "Ibam", "property": "Bader charges", "method": {"name": "r²SCAN, with Bader's analysis of the density", "program": "our DFT code", "known_error": "In our tests on over 100 crystals, our DFT code's and VASP's mean charges of an element differed by 0.01 e in the median, and by about 0.3 e at most, in perchlorates, where our DFT code's match a calculation with all the electrons."}, "notes": ["Sites are numbered by element in the order of the structure's list, and are given only where an element's atoms differ by 0.05 e or more.", "A Bader charge is not an oxidation state: in a salt it's usually smaller, and in an alloy it also counts how the atoms share the space.", "Our own script averages the atoms' charges, and gives any maximum of the density on a bond between two like atoms of a non-metal or metalloid to those atoms.", "Electrons between the atoms, as in an electride, count as an atom's unless the density has a maximum there.", "The remaining notes are on the crystal's structure and ground state.", "r²SCAN leaves the 4f electron of trivalent Ce at the Fermi level, which can make an insulator a metal. A partly filled 4f shell has several states in r²SCAN, and a calculation can end in one that is up to 0.1 eV per atom above the lowest. r²SCAN puts the magnetic metals Cr, Fe and Co too low in energy beside many of their compounds, so one that has been made can seem unstable, most of all where that element is among its competing phases.", "r²SCAN can give a metal moments that are too large, or that the real one lacks, and can choose the wrong order."], "caution": "The crystal's structure or ground state is in some doubt; see the notes after the results.", "values": {"mean_charges_e": {"Ce": 1.48, "Co": -0.36, "Ge": -0.38}, "charges_of_unlike_sites_e": {"Co1": -0.16, "Co2": -0.46, "Ge1": -0.3, "Ge2": -0.35, "Ge3": -0.45}, "mean_basin_volumes_Å3": {"Ce": 19.3, "Co": 13.9, "Ge": 17.4}}, "structure": {"cell": {"a": 9.715, "b": 11.713, "c": 5.88}, "sites": [["Ce", "8j", 0.2381, 0.3672, 0], ["Co", "4a", 0, 0, 0.25], ["Co", "8j", 0.1105, 0.6365, 0], ["Ge", "4b", 0.5, 0, 0.25], ["Ge", "8g", 0, 0.2365, 0.25], ["Ge", "8j", 0.1555, 0.1001, 0]], "relaxed_in": "r²SCAN", "starting_structure": "a calculated one from the Materials Project"}, "ground_state": {"method": "r²SCAN", "program": "our DFT code", "energy_above_hull_meV_per_atom": 2, "magnetic_order": "ferrimagnetic", "kind_of_order_is_decided_in_this_method": false}, "notes_on_the_results": {"notes": ["The remaining notes are on the crystal's structure and ground state.", "The magnetic order is undecided, since the lowest states are too close to rank with confidence.", "In its magnetic order, a distortion shifts atoms by up to 0.01 Å, which is averaged out in the structure that is given."]}, "run_times": {"this_property": ["Our DFT code, r²SCAN single point with Bader charges, with its SCF unconverged (20 atoms, 288 k-points, spin-polarised): 10 min on 16 vCPUs (AMD EPYC).", "Our DFT code, r²SCAN single point with Bader charges (20 atoms, 288 k-points, spin-polarised): 12 min on 32 vCPUs (AMD EPYC).", "Together these used 9.0 vCPU-hours."]}}